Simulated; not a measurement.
{"defect": "a dangling bond on O, backed by two Al", "passivant": "H", "place": "1.8 Å into the amorphous Al₂O₃ from interface 1, monolayer MoS₂ under amorphous Al₂O₃", "stack": "amorphous Al₂O₃ on monolayer MoS₂", "series": ["H on the dangling bonds in a stack of amorphous Al₂O₃ on monolayer MoS₂"], "model": "The clean cell has 210 atoms and is 12.7 × 11.0 Å in the plane. It repeats 6 Å of monolayer MoS₂ and 13 Å of amorphous Al₂O₃, with no vacuum. The periodic stack alternates unstrained monolayer MoS₂ with amorphous Al₂O₃, whose outermost O atoms are 11 Å apart, across van der Waals gaps. The oxide's faces have 2.9 hydroxyl groups per nm². The oxide was melted and quenched alone, between flat walls, on the learned potential NEP89, and then annealed on the learned potential PET-MAD, while a restraint kept the film from polarising along the normal. This one was chosen from 8 that r²SCAN+rVV10 relaxed, by their energies, gaps, built-in fields and odd coordinations. r²SCAN+rVV10 aged it by keeping whichever of 168 local disturbances lowered it, and relaxed its atoms and its period. It is one model of many possible local structures. The disorder of so small a cell leaves a built-in field of about 0.4 V/nm in the film, in HSE06, which shifts its levels with depth.", "method": "Plane-wave PAW DFT in our DFT code, with waves that fade out about a cutoff of 510 eV and end at 561, the one k-point (¼, ¼, ¼) and 0.01 eV of Gaussian smearing. The meta-GGA r²SCAN and the screened hybrid HSE06 each relaxed all the atoms, at a fixed lattice. In this stack r²SCAN has rVV10 and HSE06 has D3(BJ), and the others have no dispersion. In the model that corrects for periodic images, the sheet has its bulk crystal's permittivities over one layer's spacing, and a further 0.6 Å of vacuum, with smoothed edges, parts it from the insulator on each side. That width was fitted to the far atoms' potentials in 58 charged states of such stacks with glasses, and in five with h-BN. The learned potential PET-MAD, which knows no charge, relaxed 9 starts of the bare defect and 13 with the passivant, and proposed their forms. Rough neutral single points, and then the relaxed states' orbitals, suggested which charges could be stable with the Fermi level between about -0.6 and 3.7 eV on HSE06's scale below. No charge past ±4 was tried, nor past ±2 in a cell that differs from the clean one only by an O atom or an added H. r²SCAN relaxed the likeliest forms, and any that were built by rule, with the charge +3, 0 or −1 when bare and 0 with the passivant. In each charge that the passivated one held, it also relaxed any new form among the lowest two that another learned potential found from those forms and 32 or more distortions. HSE06 relaxed the lowest of them, and further starts. Each charge's lowest state was then solved again with a free spin and a search for lower electronic states. A charge counts only if it stays at the defect, and its periodic images are removed by this study's own solution of Komsa and Pasquarello's model for layered dielectrics. The single points are only of the charges that HSE06 holds. So small a cell can't show a shallow level. A layer's band edges are calculated apart, in the same functional on a k-mesh, and lined up by the potential at its inner atoms. They are the bulk material's, and lack a thin layer's confinement, though a monolayer's are those of the lone sheet. A crystal's have r²SCAN's shift from spin–orbit coupling, which nothing else has, and a glass's lie in the tails of its bands. No energy has vibrations or temperature.", "known_errors": "Against 10 measured activation energies of H₂'s reaction with dangling bonds and of the H's loss, with zero-point terms, HSE06 was 0.35 eV off on average (16% of their size). That missed our marks, but beat predicting no change between like cases. The others' mean misses were: HISS 0.36 eV (17%), r²SCAN 0.39 eV (18%). At the Si and Ge of a channel, its barriers counted from H₂ in the gas were on average 0.33 eV too low (21%), and its energies to free an H atom 0.48 eV too high (18%). Some of the measured barriers count from H₂ dissolved in the oxide, which could move that first error by 0.1 eV (6%) either way. Those are all in Si, SiGe, SiC or SiO₂, and no other material's, passivant's or step's energy was checked. r²SCAN's anharmonic X–H stretches were on average 2.6% from 12 measured ones, some of them on free surfaces. That failed our check, as it did no better between like cases than predicting no change. Against 10 measured levels of dangling bonds at Si and SiC under SiO₂, HSE06 was 0.58 eV off on average (28% of the gap). That failed our check, as it did no better between like cases than predicting no change. On Si its +1/0 levels were on average 0.31 eV too low (28%), and its 0/−1 levels 0.13 eV too high (12%). On SiC those of a C adatom over a second-layer C, which may not be the measured centre, were 2.01 eV too high (62%). Against 46 measured levels of main-group defects in bulk crystals, placed in the middle of such stacks' channels, HSE06 gave a value for 43, and was 0.13 eV off on average (7% of the gap). That missed our marks, but beat predicting no change between like cases. Against 24 measured levels of transition metals placed likewise, HSE06 was 0.18 eV off on average (13% of the gap). That passed our check. Against 9 measured levels in insulators, which are less surely assigned, HSE06 gave a value for 7, and was 0.54 eV off on average (8% of the insulator's calculated gap), mostly too low. That missed our marks, but beat predicting no change between like cases. Against 36 measured valence offsets at insulators, HSE06 was 0.73 eV off on average (36% of their size), mostly too low. That missed our marks, but beat predicting no change between like cases. HSE06's isotropic hyperfine couplings were a median of 22% from 9 measured ones. That missed our marks, but beat predicting no change between like cases. This stack's HSE06 barrier for holes from MoS₂ into amorphous Al₂O₃, as a mean over its interfaces, is 2.48 eV (75%) under one laboratory's measurement, which was probably on sapphire. A 4×4 k-mesh moved r²SCAN's formation energies of seven defects by up to 0.03 eV (about 1%) in a stack on Si that is 12 Å wide, and a Si vacancy's by 0.18 eV (about 5%) in one of 11 Å. The search for forms had one round unless the method says two, and it can miss a lower one, above all in a glass. After one round, a harder search put some charge over 0.1 eV lower in r²SCAN in 18 of 70 random defects, by 0.55 eV on average (19% of those formation energies) and up to 1.3. After two, a third round did so in 8 of 50 others, by 0.47 eV on average (23% of those formation energies) and up to 1.0. A state with fewer than two unpaired electrons had our DFT code's light search for lower electronic states, and its standard one lowered none of 180 such states. In 139 defects, VASP's r²SCAN levels on the same structures differed by 0.02 eV on average (0.8% of the first layer's HSE06 gap). In 73 cases drawn at random, a wider search from another seed found a passivated form over 0.1 eV lower in r²SCAN for 21, by up to 3.44 eV (74% of its binding energy). In 69 cases, VASP's r²SCAN binding energy on the same structures differed by 0.03 eV on average (0.5%).", "notes": ["The passivated site is the clean stack's own, which was built round this H.", "In each charge the search preferred forms in which the passivant stays as a cap on that atom. One with other bonds can be lower.", "The lone interstitial: In HSE06's charge +1 it brings the new bonds Al65–O159 and O173–H211.", "Bare: The defect may have further levels in its own layer's wider gap, since a charge whose orbital lies in the bands of monolayer MoS₂ can't be kept on it here.", "Bare: A level within about 1 eV of an edge of amorphous Al₂O₃ may be that of a carrier which the glass traps by itself, beside the defect.", "With the passivant: No other charge was run, as no form had an orbital at the defect that could take one in that range. This cell can't show a shallow level.", "With the passivant: The defect may have further levels in its own layer's wider gap, since a charge whose orbital lies in the bands of monolayer MoS₂ can't be kept on it here."], "conventions": "Edges, levels and orbitals count from each functional's own valence edge of monolayer MoS₂, where that layer comes nearest to the bare defect, though a lone interstitial inside that layer counts from the edge at its own place. A built-in field makes that edge vary with depth, which moves any energy that changes the charge. A binding energy is what it takes to remove the passivant, and a reaction energy is negative where passivation gives energy off. An energy at an edge or at mid-gap has the Fermi level there in monolayer MoS₂, and each defect in its lowest held charge. Atoms keep their numbers in the clean stack, added ones follow those, and z runs across the layers. Each near atom is at its periodic image nearest the defect, so a bond may cross the cell's edge. An IAO charge is an atom's charge in our DFT code's intrinsic atomic orbitals.", "band_edges_eV": {"HSE06": {"monolayer MoS₂": {"valence": 0.0, "conduction": 2.12}, "amorphous Al₂O₃": {"valence": -0.62, "conduction": 4.82}}, "HISS": {"monolayer MoS₂": {"valence": 0.0, "conduction": 2.14}, "amorphous Al₂O₃": {"valence": -1.14, "conduction": 5.37}}, "TASK": {"monolayer MoS₂": {"valence": 0.0, "conduction": 1.76}, "amorphous Al₂O₃": {"valence": -0.11, "conduction": 6.01}}, "r²SCAN": {"monolayer MoS₂": {"valence": 0.0, "conduction": 1.73}, "amorphous Al₂O₃": {"valence": -0.1, "conduction": 4.19}}}, "binding_energy_eV": {"against a free H atom": {"with both in charge 0": {"HSE06": 5.4, "HISS": 5.49}, "at the valence edge": {"HSE06": 5.4, "HISS": 5.49, "r²SCAN": 5.03}, "at mid-gap": {"HSE06": 4.39, "HISS": 4.5, "r²SCAN": 4.17}, "at the conduction edge": {"HSE06": 3.33, "HISS": 3.43, "r²SCAN": 3.3}}, "against interstitial H, as found at one place 6.5 Å into the amorphous Al₂O₃": {"at the valence edge, where HSE06 gives that the charge +1": {"HSE06": 1.18, "r²SCAN": 1.19}, "at mid-gap, where HSE06 gives that the charge +1": {"HSE06": 1.23, "r²SCAN": 1.19}, "at the conduction edge, where HSE06 gives that the charge +1": {"HSE06": 1.23, "r²SCAN": 1.19}}}, "reaction_energy_at_mid-gap_eV": {"exchanging atoms with H₂ molecules": {"HSE06": -2.13, "HISS": -2.24, "r²SCAN": -1.83}}, "effect on the gap of monolayer MoS₂": {"bare, it has a deep level in the gap; with the passivant, it is neutral across the gap": ["HSE06", "HISS"], "bare, it has the charge −1 across the gap, as a fixed charge or an ionised acceptor; with the passivant, it is neutral across the gap": ["r²SCAN"]}, "lowest_held_charges_as_the_Fermi_level_rises_through_that_gap": {"bare": {"HSE06": ["0", "−1"], "HISS": ["0", "−1"], "TASK": ["−1"], "r²SCAN": ["−1"]}, "passivated": {"HSE06": ["0"], "HISS": ["0"], "r²SCAN": ["0"]}}, "charge_transition_levels_eV": {"bare": {"0/−1": {"HSE06": 0.05, "HISS": 0.09, "TASK": -0.18}}, "passivated": "No deep level was found."}, "agreement_of_the_functionals": {"spread_of_the_binding_energy_at_mid-gap": "0.33 eV, or 8% of HSE06's binding energy", "all_give_the_reaction_with_the_elements_one_sign": true, "all_give_one_effect_on_the_gap": false}, "bare_at_mid-gap_in_HSE06": [{"charge": "−1", "net_spin_moment_mu_B": 0, "atoms": [{"atom": "O146", "bonds_angstrom": {"Al85": 1.717, "Al90": 1.744}, "bond_angles_degrees": [137.1], "iao_charge": -0.97, "iao_charge_in_the_clean_stack": -0.78}], "largest_move_of_a_host_atom_angstrom": {"within 5 Å": 0.23, "beyond": 0.14}, "localised_orbitals": [{"eV": -0.48, "spin": "both", "filling": 1.0, "share_on_the_near_atoms": 0.63, "largest_shares": {"O146": 0.33, "O158": 0.11, "O152": 0.1, "O135": 0.06}}], "included_correction_for_periodic_images_eV": 0.14}], "passivated_in_HSE06": [{"charge": "0", "net_spin_moment_mu_B": 0, "atoms": [{"atom": "O146", "bonds_angstrom": {"H205": 0.964, "Al85": 1.849, "Al90": 1.9}, "bond_angles_degrees": [111.7, 112.4, 135.9], "iao_charge": -0.78, "iao_charge_in_the_clean_stack": -0.78}, {"atom": "H205", "bonds_angstrom": {"O146": 0.964}, "iao_charge": 0.39, "iao_charge_in_the_clean_stack": 0.39}], "distances_across_the_defect_angstrom": {"O146–H205": 0.96}, "largest_move_of_a_host_atom_angstrom": {"within 5 Å": 0.01, "beyond": 0.01}, "included_correction_for_periodic_images_eV": 0.0, "near_atoms_angstrom": {"O146": [0.09, -0.04, 0.47], "H205": [-0.09, 0.04, -0.47], "Al85": [-1.31, -0.85, 1.36], "Al90": [1.81, 0.61, 0.94], "S43": [1.49, 0.29, -2.62], "O158": [-1.8, -2.36, 0.76], "O152": [2.14, 2.2, 0.41], "S36": [-1.69, 0.28, -2.61], "O202": [-2.82, 0.21, 1.34], "O115": [1.68, 0.28, 2.64], "O118": [-0.83, -0.74, 3.06], "O134": [3.23, -0.36, 0.45], "S33": [-0.1, -2.46, -2.61], "S46": [-0.11, 3.04, -2.6], "Al70": [-2.91, 1.8, 2.13], "Al59": [0.51, 0.21, 4.06], "O144": [-1.55, 2.42, 2.99], "Mo42": [-0.1, -0.63, -4.15], "Al82": [3.59, -2.05, 0.87]}}], "hydrogen's_vibrations_in_r²SCAN": {"charge": "0", "stretches_with_only_that_bond's_atoms_moving_per_cm": [{"bond": "O146–H205", "length_angstrom": 0.969, "with_H": {"harmonic": 3694, "anharmonic_fundamental": 3505}, "with_D": {"harmonic": 2690, "anharmonic_fundamental": 2589}}], "harmonic_modes_of_its_H_with_all_other_atoms_held_per_cm": [366, 989, 3593], "their_zero_point_energy_eV": {"H": 0.307, "D": 0.217}}, "run_times": ["r²SCAN relaxation in our DFT code, 33 runs (209 to 211 atoms): 71 to 1,957 s each on 16 vCPUs (AMD EPYC, AMD EPYC 9755, Intel Xeon, Intel Xeon 6975P-C).", "search of the defect's forms with the learned potential PET-MAD, 4 runs (209 to 211 atoms): 89 to 318 s each on 16 vCPUs (AMD EPYC, Intel Xeon).", "r²SCAN single point with a search for lower states in our DFT code, 5 runs (209 to 211 atoms): 210 to 524 s each on 16 vCPUs (AMD EPYC, Intel Xeon).", "r²SCAN rough single points on the proposed forms in our DFT code, 10 runs (209 to 211 atoms): 56 to 134 s each on 16 vCPUs (AMD EPYC, AMD EPYC 9755, Intel Xeon, Intel Xeon 6975P-C).", "HSE06 relaxation in our DFT code, 9 runs (209 to 211 atoms): 351 to 2,460 s each on 16 vCPUs (AMD EPYC, AMD EPYC 9R45, Intel Xeon).", "HSE06 single point with a search for lower states in our DFT code (210 atoms): 40 s on one H200.", "HSE06 single point with a search for lower states in our DFT code, 5 runs (209 to 211 atoms): 1,162 to 3,517 s each on 16 vCPUs (AMD EPYC, Intel Xeon).", "HISS single point with a search for lower states in our DFT code, 2 runs (209 atoms): 55 to 59 s each on one H100.", "HISS single point with a search for lower states in our DFT code (210 atoms): 93 s on one H200.", "TASK single point with a search for lower states in our DFT code, 2 runs (209 atoms): 13 to 18 s each on one H100.", "TASK single point with a search for lower states in our DFT code (210 atoms): 315 s on 16 vCPUs (AMD EPYC).", "relaxations with a learned potential, and not DFT, 5 runs (210 to 211 atoms): 6 to 14 s each on one shared H100.", "HISS single point with a search for lower states in our DFT code (210 atoms): 2,353 s on 16 vCPUs (Intel Xeon).", "r²SCAN displacements of hydrogen in our DFT code (210 atoms): 663 s on 16 vCPUs (Intel Xeon)."]}